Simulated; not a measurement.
{"formula": "In3AsS3", "space_group": "Cm", "property": "phonon spectrum", "method": {"name": "harmonic phonons by finite displacements in r²SCAN+rVV10", "program": "The DFT code for the forces and phonopy 4.13 for the dynamical matrices, with our own scripts for the force constants, their interpolation and the sums", "known_error": "In our tests of r²SCAN on insulators without moments, the highest optical frequency at Γ, without any longitudinal shift, was typically 1.3% from the measured one (91 crystals) and the entropy at 298 K 1.2% (62), with nine in ten within about 6 and 4%, but one soft polar mode was 30% too low. Those tests had phonopy's usual interpolation, and not this one, which hasn't been tested against measurement. It's least sure for the softest sound waves, which it can make too stiff or too soft, and so for the displacements, above all in layers, chains or molecules."}, "notes": ["The force constants are from frozen waves at 6 distinct wavevectors, on a superlattice that is at least 8 Å across. One further wave was calculated apart, and the interpolation doesn't use it.", "The LO–TO splitting is from Born charges and ε∞ found by perturbation theory with r²SCAN.", "The optical frequencies at Γ are without the shift of the longitudinal modes.", "On a superlattice under 10 Å across the displacements may be off by 5% or more, since it has few of the long waves on which they rest.", "The sums over the modes are given whether or not the crystal survives to each temperature, and leave out anharmonicity and thermal expansion.", "An instability between the calculated wavevectors could be missed, as could a weak one to a uniform strain.", "The Debye temperature is that of a Debye spectrum with the same mean frequency, and can lie far from the usual one, which rests on the sound waves.", "Wavevectors q are in the reciprocal axes of the conventional cell."], "caution": "The crystal's structure or ground state is in some doubt; see the notes after the results.", "structure": {"cell": {"a": 13.635, "b": 4.058, "c": 7.06, "beta": 101.59}, "sites": [["In", "2a", 0, 0, 0], ["In", "2a", 0.2192, 0, 0.7627], ["In", "2a", 0.4801, 0, 0.4857], ["As", "2a", 0.4142, 0, 0.8036], ["S", "2a", 0.1797, 0, 0.0798], ["S", "2a", 0.6669, 0, 0.5459], ["S", "2a", 0.917, 0, 0.2902]], "relaxed_in": "r²SCAN+rVV10", "starting_structure": "a calculated one, made by putting other elements into a structure from the Materials Project or the Crystallography Open Database and relaxing it with the learned potential PET-OMat"}, "values": {"has_imaginary_modes": false, "highest_frequency_cm-1": 366, "optical_frequencies_at_gamma_cm-1": [30, 52, 56, 62, 74, 104, 147, 209, 216, 229, 232, 242, 243, 281, 287, 298, 328, 344], "highest_longitudinal_frequency_at_gamma_cm-1": 366, "frequencies_at_zone_boundary_cm-1": {"q = (0, 0, 1/2)": [23, 29, 37, 45, 52, 65, 67, 88, 101, 138, 200, 215, 226, 242, 243, 243, 283, 297, 320, 334, 346], "q = (1, 0, 0)": [26, 32, 32, 37, 45, 58, 63, 81, 87, 151, 214, 216, 228, 238, 242, 246, 281, 288, 302, 329, 363], "q = (1, 0, 1/2)": [31, 32, 42, 45, 62, 63, 71, 79, 97, 137, 200, 215, 231, 241, 243, 246, 283, 296, 310, 332, 358], "q = (1/2, 1/2, 1/2)": [39, 49, 55, 64, 72, 82, 89, 111, 122, 164, 218, 222, 228, 229, 235, 279, 289, 294, 307, 323, 342], "q = (1/2, 1/2, 0)": [42, 61, 65, 71, 77, 88, 94, 107, 119, 151, 212, 221, 229, 230, 234, 280, 292, 297, 315, 324, 343]}, "dispersion_cm-1": {"(ζ, 0, 0)": {"ζ = 0": [0, 0, 0, 30, 52, 56, 62, 74, 109, 149, 209, 216, 231, 238, 242, 244, 281, 287, 310, 328, 364], "ζ = 1/4*": [8, 10, 24, 31, 51, 54, 61, 73, 107, 150, 210, 216, 231, 238, 242, 245, 281, 287, 309, 328, 364], "ζ = 1/2*": [16, 18, 34, 44, 48, 50, 60, 72, 101, 151, 211, 216, 229, 238, 242, 245, 281, 287, 306, 329, 364], "ζ = 3/4*": [23, 24, 37, 40, 46, 59, 60, 74, 93, 151, 213, 216, 228, 239, 242, 246, 281, 288, 303, 329, 363], "ζ = 1": [26, 32, 32, 37, 45, 58, 63, 81, 87, 151, 214, 216, 228, 238, 242, 246, 281, 288, 302, 329, 363]}, "(0, ζ, 0)": {"ζ = 0": [0, 0, 0, 37, 52, 61, 66, 74, 104, 147, 209, 223, 229, 232, 243, 259, 287, 298, 307, 328, 344], "ζ = 1/4*": [31, 44, 53, 57, 73, 76, 91, 99, 106, 146, 212, 219, 229, 231, 237, 270, 290, 296, 311, 326, 342], "ζ = 1/2*": [48, 58, 60, 71, 77, 90, 95, 107, 119, 152, 212, 221, 229, 230, 234, 280, 292, 297, 315, 324, 342], "ζ = 3/4*": [38, 45, 55, 67, 71, 73, 89, 95, 98, 147, 214, 219, 226, 234, 238, 267, 290, 292, 306, 326, 350], "ζ = 1": [26, 32, 32, 37, 45, 58, 63, 81, 87, 151, 214, 216, 228, 238, 242, 246, 281, 288, 302, 329, 363]}, "(0, 0, ζ)": {"ζ = 0": [0, 0, 0, 30, 54, 56, 62, 74, 105, 147, 211, 216, 230, 239, 242, 245, 281, 296, 318, 331, 346], "ζ = 1/8*": [9, 12, 20, 31, 55, 57, 62, 73, 105, 146, 209, 216, 229, 239, 242, 245, 282, 296, 318, 332, 346], "ζ = 1/4*": [16, 22, 32, 36, 54, 63, 65, 72, 105, 143, 206, 216, 228, 240, 243, 245, 282, 297, 319, 332, 346], "ζ = 3/8*": [22, 28, 35, 43, 53, 64, 67, 80, 103, 140, 202, 215, 227, 241, 243, 244, 283, 297, 319, 333, 346], "ζ = 1/2": [23, 29, 37, 45, 52, 65, 67, 88, 101, 138, 200, 215, 226, 242, 243, 243, 283, 297, 320, 334, 346]}}, "density_of_states": {"bin_width_cm-1": 20, "percent_of_modes": [0, 6, 11, 12, 8, 5, 1, 4, 0, 0, 8, 14, 4, 3, 10, 5, 5, 5, 0]}, "mean_frequency_cm-1": 177, "mean_frequency_by_element_cm-1": {"In": 122, "As": 182, "S": 231}, "debye_temperature_of_the_mean_frequency_K": 340, "widest_gap_cm-1": 36, "branch_groups": [{"branches": 9, "range_cm-1": [0, 124], "kinetic_energy_percent": {"In": 66, "S": 25}}, {"branches": 1, "range_cm-1": [137, 164], "kinetic_energy_percent": {"In": 88, "S": 10}}, {"branches": 10, "range_cm-1": [200, 334], "kinetic_energy_percent": {"S": 58, "As": 22, "In": 20}}, {"branches": 1, "range_cm-1": [342, 366], "kinetic_energy_percent": {"S": 83, "In": 17}}], "zero_point_energy_meV_per_atom": 33.0, "vibrational_free_energy_meV_per_atom": {"50 K": 32, "100 K": 26, "200 K": 5, "298 K": -27, "600 K": -168, "1000 K": -414}, "vibrational_entropy_J_per_K_mol_atoms": {"50 K": 6.2, "100 K": 14.2, "200 K": 26.9, "298 K": 35.8, "600 K": 52.5, "1000 K": 65.1}, "isochoric_heat_capacity_J_per_K_mol_atoms": {"50 K": 8.6, "100 K": 15.0, "200 K": 21.2, "298 K": 23.1, "600 K": 24.4, "1000 K": 24.8}, "isochoric_specific_heat_at_298_K_J_per_g_K": 0.313, "mean_on_site_force_constant_N_per_m": {"In": 153, "As": 172, "S": 119}, "rms_displacement_along_one_axis_at_298_K_Å": {"In": 0.13, "As": 0.119, "S": 0.143}, "rms_displacement_along_one_axis_at_0_K_Å": {"In": 0.044, "As": 0.044, "S": 0.06}, "rms_displacement_by_axis_at_298_K_Å": {"In": {"a": 0.129, "b": 0.125, "c": 0.132}, "As": {"a": 0.113, "b": 0.126, "c": 0.117}, "S": {"a": 0.132, "b": 0.161, "c": 0.136}}}, "ground_state": {"method": "r²SCAN+rVV10", "program": "dft", "energy_above_hull_meV_per_atom": 73, "magnetic_order": "none"}, "notes_on_the_results": {"notes": ["For the interpolation, each force constant, apart from the dipoles' part, which is summed by Ewald's method, is shared among its pair's periodic images, with weights that fall as the seventh power of their distance, and the shares are then adjusted to meet Born and Huang's conditions of rotational invariance and zero stress. That leaves the modes at the superlattice's own wavevectors as they were calculated.", "Calculated apart, the lowest mode is 20 cm⁻¹ at q = (1/8, 1/8, 1/8), where the interpolation gives 18.", "The zone's boundary is listed only where a wave doubles the cell. The softest mode there has 70% of its kinetic energy on In, 16% on As and 13% on S, and moves the atoms mostly along a.", "The dispersion's lines are in the reciprocal axes of the conventional cell, and run from Γ up to the wave that doubles the primitive cell. A point with * is interpolated, which is least sure for the lowest branches, and can make a real mode imaginary, or an imaginary one real. At ζ = 0 the longitudinal modes have their shift for that direction. On a superlattice under 10 Å across, a low mode with * can be off by half or more, as one was in our test of HfVGe.", "The remaining notes are on the crystal's structure and ground state.", "At its size, the gap in r²SCAN+rVV10 is typically 20 to 40% too narrow, by our tests, and can be under half the real one."]}, "run_times": {"this_property": ["r²SCAN+rVV10 single point, 2 runs (7 atoms, 288 k-points): 35 to 68 s each on 4 vCPUs (AMD EPYC).", "r²SCAN+rVV10 single point, 133 runs: from 12 s (7 atoms, 288 k-points) to 4.0 min (56 atoms, 36 k-points) on 16 vCPUs (AMD EPYC), summing to 77 min.", "r²SCAN DFPT permittivity and Born charges with their ground state (7 atoms, 128 k-points, further k-points of its own for the field's response): 1.7 min on 16 vCPUs (AMD EPYC).", "phonopy, phonon spectrum and thermal properties from given force constants (7 atoms): 2 s on 4 vCPUs (AMD EPYC).", "phonopy, phonon spectrum and thermal properties from given force constants (7 atoms): 8 s on 1 vCPU (Intel Xeon).", "phonopy, phonon density of states from given force constants (7 atoms): 3 s on 1 vCPU (Intel Xeon).", "phonopy, phonon dispersion from given force constants (7 atoms): 1 s on 1 vCPU (Intel Xeon).", "Together these used 21 vCPU-hours."]}}